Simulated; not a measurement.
{"material": "amorphous Si₅₁B₂₇Ge₂₂ oxide", "family": "silicate glasses and oxynitrides", "design": {"base": "Si", "second": "B", "second_percent": 27, "third": "Ge", "third_percent": 22, "fourth": null, "fourth_percent": 0, "nitrogen": 0}, "nominal_atomic_percent": {"B": 9.42, "Ge": 7.68, "O": 65.1, "Si": 17.8}, "method": "One cell of this glass, which learned potentials quenched from the melt and DFT then relaxed. One cell's values scatter about the glass's. Springs kept the hot anions from pairing. So fast a quench leaves more disorder than a real glass has, and the composition may really crystallise or unmix. VASP then calculated the cells in r²SCAN+rVV10 at one k-point, without spin. A cell counts as relaxed if no force is over 0.15 eV/Å. A learned potential proposes how the ions follow a strain or a field, and directions in which it slides are pinned. That can leave one cell's modulus a fifth too high. The moduli are Voigt's averages, an upper bound. Neighbours are counted within 1.32 times the cation's usual distance to its three nearest anions, and their means are over the cations. The mean bond length averages each kind of bond's median. The formation energy is from the elements' crystals and molecules, whose runs had their own cutoff and k-meshes, with no correction. The electrons' responses are plain r²SCAN's. The spectrum is of independent electrons on a finer mesh, with the empty bands raised by HSE06's shift. Tauc's line is fitted where α is 30,000 to 100,000 per cm, and no gap is given where it ends well below the cells' lowest transitions. The index is at 633 nm, from ε∞ in a finite field, with that spectrum's dispersion.", "check_against_measurements": {"summary": "Against measurements on dense films and bulk glasses of oxides and oxynitrides, this method's mean error, and its root-mean-square error in a change, were: density 1% low and 5% (45 cases); Young's modulus 18% low and 21% (29 cases); index 1% high and 3% (34 cases); dielectric constant κ 3% low and 37% (76 cases); Tauc gap 13% low and 23% (31 cases, and 1 with no value). Over amorphous materials of all sorts, they were 1% high and 2% for 50 bond lengths, and 1% high and 13% for 53 coordination numbers. No formation energy or thermal conductivity was compared.", "properties": {"density": {"bar": "met", "least_change_taken_as_resolved": "12%"}, "Young's modulus": {"bar": "missed, with an error in a change of 21% (23% among films), against a bar of 11% and 64% for predicting no change", "least_change_taken_as_resolved": "26%"}, "refractive index": {"bar": "missed, with an error in a change of 4.1% among films, against a bar of 3.5% and 19% for predicting no change", "least_change_taken_as_resolved": "7%"}, "dielectric constant κ": {"bar": "missed, with an error in a change of 37% (45% among films), against a bar of 15% and 90% for predicting no change", "least_change_taken_as_resolved": "57%"}, "Tauc gap": {"bar": "missed, with an error in a change of 23%, against a bar of 9% and 39% for predicting no change", "least_change_taken_as_resolved": "26%"}, "mean bond length": {"bar": "missed, with an error in a change of 2.7% among films, against a bar of 2% and 22% for predicting no change", "least_change_taken_as_resolved": "4%"}, "mean coordination number": {"bar": "missed, with an error in a change of 13% (15% among films), against a bar of 10% and 69% for predicting no change", "least_change_taken_as_resolved": "17%"}}}, "atoms_in_the_cell": {"B": 10, "Ge": 8, "O": 67, "Si": 18}, "density_g_per_cm3": 2.566, "youngs_modulus_gpa": 47.841, "mean_coordination": 3.75, "mean_bond_length_angstrom": 1.592, "formation_energy_ev_per_atom": -2.552, "static_dielectric_constant": 4.332, "refractive_index": 1.512, "tauc_gap_ev": 6.183, "bulk_modulus_gpa": 30.138, "shear_modulus_gpa": 19.362, "electronic_dielectric_constant": 2.259, "hse06_gap_between_levels_at_gamma_ev": 5.396, "failures": [], "structure_from_the_learned_potential": {"cubic_cell_side_angstrom": 11.43, "positions_angstrom": {"B": [[4.613, 8.794, 9.724], [4.704, 3.907, 1.464], [1.38, 11.039, 8.351], [1.21, 11.136, 5.801], [1.94, 8.122, 6.284], [9.366, 3.976, 8.668], [11.347, 11.078, 3.786], [5.166, 6.361, 9.886], [0.674, 7.289, 10.933], [7.673, 11.137, 7.956]], "Ge": [[5.141, 10.397, 0.444], [1.955, 9.742, 10.786], [4.482, 5.519, 5.514], [10.38, 1.935, 5.12], [8.889, 7.075, 2.266], [0.125, 8.502, 8.4], [6.813, 9.659, 4.839], [7.503, 1.924, 9.697]], "O": [[7.049, 0.433, 8.919], [1.181, 10.654, 7.083], [6.244, 8.894, 3.392], [9.086, 11.064, 1.664], [8.854, 7.687, 9.83], [3.356, 9.639, 9.854], [8.054, 7.226, 7.486], [3.905, 1.661, 7.235], [0.035, 7.403, 9.728], [3.63, 8.028, 3.66], [7.005, 11.372, 4.536], [0.363, 10.519, 4.95], [6.532, 11.114, 1.2], [2.959, 5.703, 4.678], [0.498, 6.147, 0.204], [1.482, 6.719, 2.672], [3.116, 8.787, 6.368], [8.216, 10.047, 10.889], [4.586, 5.112, 9.977], [6.506, 6.435, 9.537], [0.829, 4.287, 1.947], [10.924, 0.956, 3.766], [2.854, 0.333, 2.807], [5.784, 5.455, 4.39], [10.34, 6.112, 2.255], [5.543, 9.403, 5.968], [10.878, 1.482, 6.799], [1.308, 7.743, 7.434], [10.177, 8.88, 7.457], [4.706, 3.185, 0.32], [4.055, 0.355, 0.381], [11.319, 10.297, 2.678], [4.479, 3.978, 6.314], [8.281, 9.003, 5.554], [1.419, 7.756, 5.08], [10.218, 8.938, 0.524], [8.173, 0.325, 6.835], [6.125, 2.966, 9.573], [11.183, 3.484, 5.48], [5.369, 6.865, 2.114], [5.892, 4.368, 1.956], [8.084, 1.326, 11.245], [4.808, 6.809, 6.638], [2.07, 0.664, 5.388], [7.78, 5.989, 2.999], [9.306, 8.647, 2.947], [1.598, 11.007, 0.484], [8.046, 7.568, 0.798], [4.224, 1.83, 4.62], [1.979, 0.705, 8.832], [3.426, 2.821, 9.504], [4.335, 9.312, 1.566], [4.97, 8.837, 8.344], [1.449, 8.259, 0.062], [10.595, 3.985, 8.045], [1.562, 2.977, 7.584], [8.741, 5.145, 8.981], [2.109, 2.113, 1.057], [6.312, 2.043, 6.099], [7.811, 9.796, 8.077], [1.958, 2.644, 3.621], [4.388, 7.42, 10.148], [5.624, 9.486, 10.51], [8.853, 2.741, 8.959], [8.656, 2.03, 4.914], [0.814, 10.06, 9.261], [3.517, 4.127, 2.123]], "Si": [[4.73, 3.529, 10.177], [4.623, 8.429, 6.868], [6.197, 5.683, 2.853], [0.433, 5.847, 1.798], [2.782, 1.338, 4.089], [4.742, 2.398, 6.055], [0.029, 3.028, 7.066], [2.374, 7.054, 3.969], [2.676, 0.597, 1.183], [8.786, 8.562, 11.168], [2.734, 2.073, 8.27], [9.996, 9.751, 1.947], [7.991, 6.579, 8.981], [7.971, 11.284, 0.501], [2.093, 3.324, 2.152], [4.894, 8.306, 2.685], [8.574, 8.722, 7.131], [7.508, 1.089, 5.579]]}}, "structure_relaxed_by_dft": {"cubic_cell_side_angstrom": 11.362, "positions_angstrom": {"B": [[4.604, 8.78, 9.642], [4.695, 3.837, 1.505], [1.336, 10.968, 8.343], [1.164, 11.049, 5.802], [1.912, 8.106, 6.235], [9.32, 3.955, 8.596], [11.284, 11.021, 3.755], [5.118, 6.338, 9.822], [0.664, 7.18, 10.855], [7.632, 11.058, 7.885]], "Ge": [[5.123, 10.349, 0.432], [1.953, 9.641, 10.746], [4.407, 5.495, 5.518], [10.346, 1.97, 5.034], [8.821, 7.059, 2.269], [0.12, 8.429, 8.351], [6.784, 9.604, 4.753], [7.454, 1.924, 9.602]], "O": [[6.999, 0.426, 8.841], [1.116, 10.565, 7.085], [6.23, 8.813, 3.311], [9.082, 11.04, 1.641], [8.793, 7.652, 9.75], [3.367, 9.66, 9.824], [8.014, 7.144, 7.402], [3.906, 1.622, 7.24], [0.015, 7.306, 9.657], [3.621, 7.957, 3.647], [6.978, 11.323, 4.471], [0.287, 10.472, 4.952], [6.514, 11.058, 1.206], [2.881, 5.655, 4.678], [0.465, 6.045, 0.2], [1.474, 6.684, 2.628], [3.07, 8.807, 6.309], [8.199, 10.026, 10.806], [4.556, 5.089, 9.978], [6.451, 6.41, 9.454], [0.798, 4.237, 2.0], [10.896, 0.979, 3.692], [2.849, 0.294, 2.817], [5.718, 5.475, 4.406], [10.26, 6.082, 2.267], [5.497, 9.363, 5.865], [10.852, 1.502, 6.71], [1.32, 7.682, 7.396], [10.12, 8.822, 7.387], [4.719, 3.13, 0.35], [4.034, 0.372, 0.388], [11.303, 10.227, 2.652], [4.442, 3.95, 6.314], [8.238, 8.931, 5.476], [1.381, 7.744, 5.032], [10.181, 8.879, 0.502], [8.16, 0.313, 6.77], [6.07, 2.954, 9.482], [11.144, 3.525, 5.404], [5.312, 6.781, 2.068], [5.878, 4.281, 2.028], [8.038, 1.36, 11.161], [4.716, 6.798, 6.631], [2.076, 0.599, 5.394], [7.72, 5.981, 3.022], [9.246, 8.639, 2.927], [1.578, 10.907, 0.504], [7.988, 7.542, 0.789], [4.224, 1.795, 4.623], [1.921, 0.716, 8.806], [3.381, 2.811, 9.488], [4.289, 9.252, 1.532], [4.951, 8.861, 8.268], [1.485, 8.126, 0.041], [10.548, 3.993, 7.972], [1.588, 2.985, 7.516], [8.683, 5.1, 8.964], [2.069, 2.08, 1.088], [6.307, 2.043, 6.089], [7.749, 9.713, 7.997], [1.949, 2.596, 3.658], [4.336, 7.407, 10.044], [5.639, 9.424, 10.448], [8.808, 2.704, 8.836], [8.62, 2.051, 4.851], [0.785, 9.979, 9.256], [3.495, 4.074, 2.141]], "Si": [[4.695, 3.503, 10.146], [4.574, 8.431, 6.805], [6.149, 5.638, 2.868], [0.409, 5.789, 1.798], [2.783, 1.287, 4.107], [4.731, 2.373, 6.058], [0.061, 3.054, 6.985], [2.334, 7.012, 3.941], [2.651, 0.57, 1.198], [8.734, 8.527, 11.085], [2.714, 2.057, 8.244], [9.972, 9.709, 1.918], [7.939, 6.533, 8.911], [7.947, 11.254, 0.496], [2.067, 3.281, 2.191], [4.857, 8.232, 2.637], [8.525, 8.646, 7.051], [7.491, 1.096, 5.525]]}}, "run_times": ["melt and quench on the learned potential PET-MAD-S 1.6 (with VASP's single points, to correct its pressure), 6 runs (98 to 103 atoms): 5,834 to 8,604 s each on 4 vCPUs (AMD EPYC).", "r²SCAN+rVV10 relaxation in VASP, 6 runs (98 to 103 atoms): 591 to 3,650 s each on 16 vCPUs (AMD EPYC, Intel Xeon).", "r²SCAN response to a field in VASP, 4 runs (98 to 103 atoms): 833 to 1,812 s each on 16 vCPUs (AMD EPYC, Intel Xeon).", "r²SCAN response to a field in VASP (again, by damped steps, as the Born charges had missed their sum rule), 4 runs (98 to 103 atoms): 1,583 to 3,545 s each on 16 vCPUs (AMD EPYC, Intel Xeon).", "r²SCAN+rVV10 force constants in VASP, 4 runs (98 to 103 atoms): 649 to 1,206 s each on 16 vCPUs (AMD EPYC, Intel Xeon).", "r²SCAN+rVV10 elastic constants in VASP, 6 runs (98 to 103 atoms): 1,081 to 2,556 s each on 16 vCPUs (AMD EPYC).", "HSE06 levels in VASP, 4 runs (98 to 103 atoms): 126 to 302 s each on 16 vCPUs (AMD EPYC, Intel Xeon).", "r²SCAN optical spectrum in VASP, 4 runs (98 to 103 atoms): 419 to 775 s each on 16 vCPUs (AMD EPYC, Intel Xeon)."]}